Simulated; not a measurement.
{"step": "CH2CCH* → CH2C* + CH*", "face": "Cu(111)", "about": "Part of a network of reactions for the thermal atomic layer deposition of Cu on itself. The slab was cut from the crystal at rev-vdW-DF2's lattice (a = 3.608 Å), and is 6.2 Å thick, with its lowest 50% of atoms held. In rev-vdW-DF2's tests of this slab with Cl, CO and an adatom, a finer k-mesh than the energies' moved an energy of adsorption by up to 0.02 eV (1.4%), a wider cell (where the site was the same) by 0.03 eV (2.2%), and more held layers by 0.04 eV (3.0%), where the percentages are of those energies' mean size.", "method": "Plane-wave PAW DFT in our DFT code. rev-vdW-DF2 made the structures and vibrations, from starts that learned potentials proposed, and r²SCAN+rVV10, optB88-vdW and RPBE are single points on those structures. optB88-vdW is close kin to rev-vdW-DF2, so their agreement shows little, and RPBE has no dispersion, so it binds large fragments too weakly. A star marks what is adsorbed. Each fragment is alone in its cell on a clean face, where a film that grows is crowded and rough. Energies are electronic, with no zero-point energy unless they say so. The slab is Cu64, with its lowest 32 atoms held, in a cell of 0.90 nm² by 22.5 Å, with a dipole correction. Its k-mesh is 2×2 shifted for structures and 4×4 shifted for energies, which are extrapolated from a Gaussian smearing of 0.2 eV. Each energy had a search for lower electronic states. rev-vdW-DF2's also tested for a magnet, and the other methods have spin only where it found one. Wavenumbers are with the slab held still, so by the reduced mass the stretch of a bond to one of its atoms is too low, by up to about half where that atom is much the lighter. Reactants and products are each at their lowest found, and apart, from runs that aren't among those timed here. Atoms count as bonded within 1.22 times the sum of their covalent radii plus 0.1 Å, and hollows of different stacking aren't told apart.", "search": "The learned potential PET-MAD began 18 scans and 40 guesses with the bonds half made, and refined the lowest, which it also tried at 24 other places. Another learned potential climbed from 32 copies of the lowest tops. DFT tried 3 of the lowest paths, and a lower one may exist. Moves between sites and conformers are taken to be faster than the step. One calculator jumped between all these structures, which is the likely cause of any warning on its trajectory's energy.", "known_errors": ["Against 15 barriers of small molecules on Ru, Rh, Ir and NiAl, derived from measurements (three are those of functionals that match molecular beams, one of them RPBE), the mean absolute error was 0.41 eV (46% of the mean size) in rev-vdW-DF2, 0.50 (55%) in r²SCAN+rVV10, 0.35 (39%) in optB88-vdW and 0.16 (18%) in RPBE. On average rev-vdW-DF2 put the 7 from the gas 0.56 eV (77%) too low, the 5 splittings on the surface 0.29 eV (31%) too low and the 3 recombinations 0.28 eV (22%) too high. In rev-vdW-DF2, 29 differences between them of over 0.2 eV (0.87 on average) were 58% off, and 86% had the right sign. So rev-vdW-DF2 missed our pass mark (0.2 eV and 25%, with differences under 50% off and 85% right in sign). RPBE met it. Trends between faces are barely tested. No measured case had a halogen, a precursor or a large ligand, or was on Mo or a silicide.", "A random 162 steps were searched again on PET-MAD alone, about three times as hard and from another seed. In rev-vdW-DF2 its top was over 0.1 eV lower (about 14% of a typical barrier) in 24, and that much higher in 11. Only 10 of the lower ones were converged saddles that lead to the products, and those were at most 0.5 eV lower.", "As a test of the program alone, VASP made r²SCAN+rVV10 single points on the same structures for 1099 steps of smaller fragments without spin. Its barriers differed from our DFT code's by a mean 0.004 eV (0.6% of their mean size), and by at most 0.03."], "outcome": "The top is a saddle that was converged on DFT's forces, with a negative curvature along its mode. DFT relaxations from its two sides gave the structures before and after it. Those could stop at 0.05 eV/Å, so either may be a shelf and no true minimum.", "top_above_the_reactants_eV": {"rev-vdW-DF2": 1.62, "r²SCAN+rVV10": 1.64, "optB88-vdW": 1.62, "RPBE": 1.66, "range": "0.04 eV, 2% of their mean size (0.02 eV without RPBE)"}, "reaction_energy_eV": {"rev-vdW-DF2": 1.33, "r²SCAN+rVV10": 1.34, "optB88-vdW": 1.3, "RPBE": 1.26, "range": "0.08 eV, 6% of their mean size (0.04 eV without RPBE)", "signs": "agree"}, "rates": {"about": "By transition-state theory, at kT/h over the highest in free energy of the top and the two sides, with no tunnelling, diffusion or count of equivalent paths. Where two fragments meet, a constant is per site, and is to be multiplied by both coverages. The adsorbate's atoms vibrate harmonically on a rigid slab, with imaginary modes and those under 50 cm⁻¹ raised to that, which understates the entropy of what is loosely bound.", "°C": [200, 300, 400], "forward": {"rev-vdW-DF2_zero_point_change_to_the_top_eV": -0.04, "rev-vdW-DF2_prefactor_over_the_top_at_300_°C_per_s": "1.5e+12", "log10_rate_constant_per_s": {"rev-vdW-DF2": [-4.6, -1.7, 0.4], "r²SCAN+rVV10": [-4.8, -1.8, 0.3], "optB88-vdW": [-4.6, -1.7, 0.4], "RPBE": [-5.0, -2.0, 0.1], "range": [0.4, 0.3, 0.3], "range_without_RPBE": [0.2, 0.1, 0.1]}}, "backward": {"rev-vdW-DF2_zero_point_change_to_the_top_eV": 0.02, "rev-vdW-DF2_prefactor_over_the_top_at_300_°C_per_s": "2.2e+12", "log10_rate_constant_per_s": {"rev-vdW-DF2": [9.1, 9.6, 10.0], "r²SCAN+rVV10": [9.0, 9.6, 10.0], "optB88-vdW": [8.8, 9.4, 9.8], "RPBE": [7.9, 8.7, 9.2], "range": [1.2, 0.9, 0.8], "range_without_RPBE": [0.3, 0.2, 0.2]}}}, "in_rev-vdW-DF2": {"apart": {"CH2CCH*": "C to 3 Cu (×2); C to 1 Cu", "CH*": "C to 3 Cu", "CH2C*": "C to 3 Cu"}, "along_the_path": {"before": {"eV_against_the_top_on_the_structures_mesh": -1.72, "parting_C1–C3_Å": 1.33, "bonded": "C to 3 Cu (×2); C to 1 Cu"}, "top": {"eV_against_the_top_on_the_structures_mesh": 0.0, "parting_C1–C3_Å": 2.2, "bonded": "C to 3 Cu (×2); C to 1 Cu"}, "after": {"eV_against_the_top_on_the_structures_mesh": -0.13, "parting_C1–C3_Å": 2.79, "bonded": "C to 3 Cu (×2); C to 1 Cu"}}, "at_the_top": {"bonds_to_the_slab_Å": {"C1–Cu(s)": [1.92, 1.92, 1.98], "C3–Cu(s)": [1.92, 2.03, 2.04], "C4–Cu(s)": [2.35]}, "own_bonds_Å": {"C1–H2": 1.1, "C3–C4": 1.36, "C4–H5": 1.1, "C4–H6": 1.09}, "bader_charge_e": -0.89, "bader_charges_e": {"C1": -0.55, "H2": 0.06, "C3": -0.45, "C4": -0.07, "H5": 0.05, "H6": 0.06}, "work_function_eV": {"clean": 5.02, "with_it": 4.61}, "d_band_centre_of_the_bonded_atoms_when_clean_eV": -2.44, "largest_move_of_a_slab_atom_Å": 0.19, "wavenumbers_cm-1": "215i 128 184 316 356 407 420 536 557 615 822 874 966 1342 1472 2991 3040 3064", "structure_Å": "C1 0.00 0.00 1.25; H2 -0.08 0.06 2.34; C3 2.20 0.04 1.34; C4 2.47 -0.86 2.33; H5 3.49 -0.98 2.68; H6 1.69 -1.38 2.90; Cu(s) -0.20 -1.51 0.08; Cu(s) -1.42 0.80 0.12; Cu(s) 1.13 0.96 0.04; Cu(s) 2.41 -1.53 0.07; Cu(s) 3.63 0.82 0.10"}}, "run_times": ["a search for a fragment's poses with the learned potential PET-MAD (70 atoms): 470 s on 16 vCPUs (Intel Xeon).", "a search for a step's saddles with the learned potential PET-MAD (70 atoms): 438 s on 16 vCPUs (AMD EPYC).", "rev-vdW-DF2 search for a saddle and its ends in our DFT code, with the learned potential PET-MAD choosing the steps (70 atoms): 763 s on 16 vCPUs (AMD EPYC).", "rev-vdW-DF2 relaxation of a slab in our DFT code (64 atoms): 33 s on 16 vCPUs (AMD EPYC).", "rev-vdW-DF2 single point on a slab in our DFT code, with a search for lower electronic states, 3 runs (64 to 70 atoms): 61 to 882 s each on 16 vCPUs (AMD EPYC, Intel Xeon).", "r²SCAN+rVV10 single point on a slab in our DFT code, with a search for lower electronic states, 2 runs (64 to 70 atoms): 156 to 160 s each on 16 vCPUs (AMD EPYC).", "optB88-vdW single point on a slab in our DFT code, with a search for lower electronic states, 2 runs (64 to 70 atoms): 51 to 108 s each on 16 vCPUs (AMD EPYC, Intel Xeon).", "RPBE single point on a slab in our DFT code, with a search for lower electronic states, 2 runs (64 to 70 atoms): 42 to 310 s each on 16 vCPUs (AMD EPYC, Intel Xeon).", "searches for saddles and their ends with a learned potential, and not DFT (70 atoms): 14 s on one shared H100.", "rev-vdW-DF2 force constants of an adsorbate by finite differences in our DFT code (70 atoms): 880 s on 16 vCPUs (Intel Xeon)."]}